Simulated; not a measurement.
{"formula": "(NH4)2NaGaF6", "space_group": "Fm-3m", "property": "lattice thermal conductivity", "of": {"temperature_K": 300}, "method": {"name": "harmonic phonons by finite displacements in r²SCAN", "program": "Our DFT code for the forces and phonopy 4.13 for the interpolation, with our own scripts for the force constants and sums", "known_error": "In our tests of r²SCAN, 11 of 136 crystals with a measured structure had an imaginary mode, and in 7 crystals whose lowest mode was at 20i to 73i cm⁻¹, VASP's lay within 9 cm⁻¹ of it."}, "notes": ["The remaining notes are on the crystal's structure and ground state.", "The gap in r²SCAN is typically 20 to 30% too narrow, by our tests."], "caution": "Some of these results are doubtful; see the notes after them.", "structure": {"cell": {"a": 8.467}, "sites": [["Na", "4a", 0, 0, 0], ["Ga", "4b", 0.5, 0.5, 0.5], ["N", "8c", 0.25, 0.25, 0.25], ["H", "32f", 0.3195, 0.3195, 0.3195], ["F", "24e", 0.2762, 0, 0]], "relaxed_in": "r²SCAN", "starting_structure": "a calculated one from the Materials Project"}, "values": {"conductivity_W_per_m_K": null}, "ground_state": {"method": "r²SCAN", "program": "our DFT code", "energy_above_hull_meV_per_atom": 0, "magnetic_order": "none"}, "notes_on_the_results": {"notes": ["No conductivity was calculated, since the Boltzmann equation needs every phonon to be real.", "There are imaginary modes at 8 of the 8 wavevectors that were calculated. The lowest calculated mode is 329i cm⁻¹ at Γ. It has 96% of its kinetic energy on H. H moves furthest. So the crystal would distort at 0 K, unless zero-point motion prevents it. Heat can make such a structure stable, which harmonic phonons can't show."]}, "run_times": {"this_property": ["Our DFT code, r²SCAN single point, 7 runs (18 atoms, 4×4×4 k-mesh): 7 to 15 s each on 4 vCPUs (AMD EPYC), summing to 87 s.", "Our DFT code, r²SCAN single point, 56 runs: from 7 s (36 atoms, 32 k-points) to 21 s (72 atoms, 16 k-points) on 16 vCPUs (AMD EPYC), summing to 13 min.", "Our DFT code, r²SCAN DFPT permittivity and Born charges with their ground state (18 atoms, 4×4×4 k-mesh, further k-points of its own for the field's response): 13 s on 4 vCPUs (AMD EPYC).", "phonopy, phonon spectrum and thermal properties from given force constants (18 atoms): 10 s on 4 vCPUs (Intel Xeon).", "phonopy, phonon density of states from given force constants (18 atoms): 6 s on 4 vCPUs (Intel Xeon).", "Together these used 3.7 vCPU-hours."]}}